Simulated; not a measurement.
{"formula": "Sc2Al", "space_group": "P6_3/mmc", "property": "surface energy and work function", "of": {"face": "(0 0 0 1)", "terminations": ["ScAl, with Sc at 1.54 Å beneath it as cut", "Sc, with ScAl at 1.54 Å beneath it as cut"]}, "method": {"name": "r²SCAN on a slab", "program": "dft", "known_error": "In our r²SCAN tests on four faces of Fe and Ni, work functions were 0.25 to 1.0 eV too low, and Fe's mean surface energy matched measurement; other magnets' are untested."}, "notes": ["The slab was started in the crystal's magnetic order, and no other was tried at the face.", "The surface stress is rough: in our test on one face of a metal, it went from 0.8 to 1.9 N/m with the mesh and the thickness.", "The moments are sizes, for each element's outermost atoms, however deep those lie. Each is within a sphere whose radius is about 0.4 of its atom's shortest bond, so a change in that bond at the face changes the value by that alone.", "The cut breaks 24.1 Sc–Al (3.08 to 3.22 Å) and 19.3 Sc–Sc (3.08 to 3.22 Å) bonds per nm², for the two new faces together.", "The slab's two sides differ, so its energy and stress are their means, and any pair of numbers is in the order of the terminations.", "The slab is bare and stoichiometric. A learned potential (PET-OMat) chose its cut and starting positions, from which r²SCAN relaxed it, with its middle held. A reconstruction may have been missed, and no other thickness was tried."], "caution": "The crystal's structure or ground state is in some doubt; see the notes after the results.", "structure": {"cell": {"a": 4.891, "c": 6.167}, "sites": [["Sc", "2a", 0, 0, 0], ["Sc", "2c", "1/3", "2/3", 0.25], ["Al", "2d", "1/3", "2/3", 0.75]], "relaxed_in": "r²SCAN", "starting_structure": "a calculated one from the Materials Project", "slab": {"atoms": 12, "thickness_A": 12.3, "surface_cell": {"a": 4.89, "b": 4.89, "gamma": 120.0}}}, "values": {"mean_surface_energy_J_per_m2": 1.48, "work_function_eV": [3.77, 2.68], "mean_tensile_surface_stress_averaged_over_directions_N_per_m": 0.9, "outer_atoms_move_out_from_slab_middle_A": [{"Sc": 0.0, "Al": -0.21}, {"Sc": -0.09}], "moment_within_spheres_of_topmost_atoms_μB": [{"Sc": 0.07}, {"Sc": 0.61}], "their_moment_within_spheres_in_the_crystal_μB": [{"Sc": 0.19}, {"Sc": 0.32}]}, "ground_state": {"method": "r²SCAN", "program": "dft", "energy_above_hull_meV_per_atom": 0, "magnetic_order": "ferromagnetic", "kind_of_order_is_decided_in_this_method": false}, "notes_on_the_results": {"notes": ["Another cut of this face gives 1.55 J/m².", "The remaining notes are on the crystal's structure and ground state.", "The magnetic order is undecided, since the lowest states are too close to rank with confidence. DFT often gives a metal weak moments that the real one lacks, so this one's may not be real."]}, "run_times": {"this_property": ["The learned potential PET-OMat, first guess at the structure, which DFT may not use (6 atoms): 10 s on 4 vCPUs (AMD EPYC).", "The learned potential PET-OMat, screening and relaxations of candidate slabs, 3 runs (at most 96 atoms): from 21 s (1 face) to 2.9 min (13 faces) on 16 vCPUs, summing to 3.7 min.", "r²SCAN relaxation in a fixed cell, 6 runs (spin-polarised, cell with vacuum): from 22 s (12 atoms, 64 k-points, 4 steps) to 2.8 min (36 atoms, 24 k-points, 5 steps) on 16 vCPUs (AMD EPYC), summing to 7.5 min.", "r²SCAN single point, 3 runs (spin-polarised): from 29 s (6 atoms, 1,584 k-points) to 13 min (30 atoms, 63 k-points, cell with vacuum) on 4 vCPUs, summing to 15 min.", "r²SCAN single point, 7 runs (spin-polarised): from 27 s (12 atoms, 144 k-points, cell with vacuum) to 2.1 min (36 atoms, 54 k-points, cell with vacuum) on 16 vCPUs (AMD EPYC), summing to 6.8 min.", "Together these used 5.8 vCPU-hours.", "These runs were for 5 cuts of its faces together."]}}